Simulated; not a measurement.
{"step": "SiClI3* → SiClI2* + I*", "face": "Mo₃Si(110)", "about": "Part of a network of reactions for the thermal atomic layer deposition of Mo3Si on itself. The slab was cut from the crystal at rev-vdW-DF2's lattice (a = 4.891 Å), and is 6.7 Å thick, with its lowest 44% of atoms held and Si outermost. In rev-vdW-DF2 it had the lowest surface energy of 15 endings of 5 low-index faces that aren't polar, each in its smallest cell, at chemical potentials midway between those of the film's equilibria with its two neighbouring solids. In rev-vdW-DF2's tests of this slab with Cl, CO and an adatom, a finer k-mesh than the energies' moved an energy of adsorption by up to 0.008 eV (0.5%), a wider cell (where the site was the same) by 0.005 eV (0.3%), and more held layers by 0.05 eV (3.1%), where the percentages are of those energies' mean size.", "method": "Plane-wave PAW DFT in our DFT code. rev-vdW-DF2 made the structures and vibrations, from starts that learned potentials proposed, and r²SCAN+rVV10, optB88-vdW and RPBE are single points on those structures. optB88-vdW is close kin to rev-vdW-DF2, so their agreement shows little, and RPBE has no dispersion, so it binds large fragments too weakly. A star marks what is adsorbed. Each fragment is alone in its cell on a clean face, where a film that grows is crowded and rough. Energies are electronic, with no zero-point energy unless they say so. The slab is Mo48Si24, with its lowest 32 atoms held, in a cell of 1.35 nm² by 25 Å, with a dipole correction. Its k-mesh is 2×2 shifted for structures and 3×3 shifted for energies, which are extrapolated from a Gaussian smearing of 0.2 eV. Each energy had a search for lower electronic states. rev-vdW-DF2's also tested for a magnet, and the other methods have spin only where it found one. Wavenumbers are with the slab held still, so by the reduced mass the stretch of a bond to one of its atoms is too low, by up to about half where that atom is much the lighter. Reactants and products are each at their lowest found, and apart, from runs that aren't among those timed here. For a metal complex that any cycle doses, a whole silane, H2, O2, O3 and N2O, that is only among the forms in which it lands from the gas. Free molecules and solids were relaxed in rev-vdW-DF2 too, in cells and meshes of their own, and each method has one cutoff for them and the slab. Atoms count as bonded within 1.22 times the sum of their covalent radii plus 0.1 Å, and hollows of different stacking aren't told apart.", "search": "The learned potential PET-MAD began 18 scans and 40 guesses with the bonds half made, and refined the lowest, which it also tried at 24 other places. Another learned potential climbed from 32 copies of the lowest tops. DFT tried 4 of the lowest paths, and a lower one may exist. Moves between sites and conformers are taken to be faster than the step. One calculator jumped between all these structures, which is the likely cause of any warning on its trajectory's energy.", "known_errors": ["Against 15 barriers of small molecules on Ru, Rh, Ir and NiAl, derived from measurements (three are those of functionals that match molecular beams, one of them RPBE), the mean absolute error was 0.41 eV (46% of the mean size) in rev-vdW-DF2, 0.50 (55%) in r²SCAN+rVV10, 0.35 (39%) in optB88-vdW and 0.16 (18%) in RPBE. On average rev-vdW-DF2 put the 7 from the gas 0.56 eV (77%) too low, the 5 splittings on the surface 0.29 eV (31%) too low and the 3 recombinations 0.28 eV (22%) too high. In rev-vdW-DF2, 29 differences between them of over 0.2 eV (0.87 on average) were 58% off, and 86% had the right sign. So rev-vdW-DF2 missed our pass mark (0.2 eV and 25%, with differences under 50% off and 85% right in sign). RPBE met it. Trends between faces are barely tested. No measured case had a halogen, a precursor or a large ligand, or was on Mo or a silicide.", "A random 162 steps were searched again on PET-MAD alone, about three times as hard and from another seed. In rev-vdW-DF2 its top was over 0.1 eV lower (about 14% of a typical barrier) in 24, and that much higher in 11. Only 10 of the lower ones were converged saddles that lead to the products, and those were at most 0.5 eV lower.", "As a test of the program alone, VASP made r²SCAN+rVV10 single points on the same structures for 1099 steps of smaller fragments without spin. Its barriers differed from our DFT code's by a mean 0.004 eV (0.6% of their mean size), and by at most 0.03."], "outcome": "The top is a saddle that was converged on DFT's forces, with a negative curvature along its mode. DFT relaxations from its two sides gave the structures before and after it. Those could stop at 0.05 eV/Å, so either may be a shelf and no true minimum.", "top_above_the_reactants_eV": {"rev-vdW-DF2": 0.18, "r²SCAN+rVV10": 0.19, "optB88-vdW": 0.15, "RPBE": 0.2, "range": "0.05 eV, 28% of their mean size (0.04 eV without RPBE)"}, "top_above_the_free_molecule_eV": {"rev-vdW-DF2": -2.26, "r²SCAN+rVV10": -2.16, "optB88-vdW": -2.28, "RPBE": -0.63, "range": "1.65 eV, 90% of their mean size (0.12 eV without RPBE)", "signs": "agree"}, "reaction_energy_eV": {"rev-vdW-DF2": -0.56, "r²SCAN+rVV10": -0.56, "optB88-vdW": -0.56, "RPBE": -0.67, "range": "0.11 eV, 19% of their mean size (0.00 eV without RPBE)", "signs": "agree"}, "rates": {"about": "By transition-state theory, at kT/h over the highest in free energy of the top and the two sides, with no tunnelling, diffusion or count of equivalent paths. Where two fragments meet, a constant is per site, and is to be multiplied by both coverages. The adsorbate's atoms vibrate harmonically on a rigid slab, with imaginary modes and those under 50 cm⁻¹ raised to that, which understates the entropy of what is loosely bound.", "°C": [200, 300, 400], "forward": {"rev-vdW-DF2_zero_point_change_to_the_top_eV": -0.01, "rev-vdW-DF2_prefactor_over_the_top_at_300_°C_per_s": "3.5e+12", "log10_rate_constant_per_s": {"rev-vdW-DF2": [10.7, 11.1, 11.3], "r²SCAN+rVV10": [10.6, 11.0, 11.2], "optB88-vdW": [11.0, 11.3, 11.5], "RPBE": [10.5, 10.9, 11.1], "range": [0.5, 0.4, 0.4], "range_without_RPBE": [0.4, 0.3, 0.3]}}, "backward": {"rev-vdW-DF2_zero_point_change_to_the_top_eV": 0.0, "rev-vdW-DF2_prefactor_over_the_top_at_300_°C_per_s": "1.5e+12", "log10_rate_constant_per_s": {"rev-vdW-DF2": [4.3, 5.7, 6.7], "r²SCAN+rVV10": [4.3, 5.7, 6.6], "optB88-vdW": [4.6, 5.9, 6.9], "RPBE": [3.0, 4.6, 5.8], "range": [1.6, 1.3, 1.1], "range_without_RPBE": [0.3, 0.2, 0.3]}}, "from_the_gas": {"about": "Of an ideal gas that is trapped at every collision, and then either leaves or takes this step, on 15 sites a nm².", "collisions_per_site_and_s_at_10_Pa": [3800.0, 3500.0, 3200.0], "log10_chance_per_collision": {"rev-vdW-DF2": [0.0, 0.0, 0.0], "r²SCAN+rVV10": [0.0, 0.0, 0.0], "optB88-vdW": [0.0, 0.0, 0.0], "RPBE": [0.0, -0.2, -0.6], "range": [0.0, 0.2, 0.6], "range_without_RPBE": [0.0, 0.0, 0.0]}}}, "in_rev-vdW-DF2": {"apart": {"SiClI3*": "Si to 1 Si; I to 1 Mo (×3)", "SiClI2*": "Si to 1 Mo; I to 1 Mo (×2)", "I*": "I to 1 Mo and 1 Si"}, "along_the_path": {"before": {"eV_against_the_top_on_the_structures_mesh": -0.07, "parting_Si2–I4_Å": 2.79, "bonded": "Si to 1 Si; I to 1 Mo (×3)"}, "top": {"eV_against_the_top_on_the_structures_mesh": 0.0, "parting_Si2–I4_Å": 3.36, "bonded": "Si to 1 Si; I to 1 Mo (×2); I to 1 Mo and 1 Si"}, "after": {"eV_against_the_top_on_the_structures_mesh": -0.02, "parting_Si2–I4_Å": 3.73, "bonded": "Si to 1 Si; I to 1 Mo (×2); I to 1 Mo and 1 Si"}}, "at_the_top": {"bonds_to_the_slab_Å": {"Si2–Si(s)": [2.45], "I3–Mo(s)": [2.93], "I4–Si(s)": [2.83], "I4–Mo(s)": [2.91], "I5–Mo(s)": [3.03]}, "own_bonds_Å": {"Cl1–Si2": 2.1, "Si2–I3": 2.62, "Si2–I5": 2.62}, "bader_charge_e": -0.63, "bader_charges_e": {"Cl1": -0.72, "Si2": 1.11, "I3": -0.34, "I4": -0.35, "I5": -0.33}, "work_function_eV": {"clean": 4.7, "with_it": 4.87}, "d_band_centre_of_the_bonded_atoms_when_clean_eV": -0.28, "largest_move_of_a_slab_atom_Å": 0.13, "wavenumbers_cm-1": "36i 34 39 41 45 65 78 85 89 103 120 140 237 288 485", "structure_Å": "Cl1 0.00 0.00 4.39; Si2 0.61 0.14 2.39; I3 2.20 -1.94 2.34; I4 -2.49 1.42 2.18; I5 2.03 2.34 2.45; Si(s) -0.06 -0.41 0.09; Mo(s) 1.61 -2.38 -0.50; Mo(s) -2.41 0.44 -0.56; Si(s) -4.05 2.38 0.01; Mo(s) 2.41 2.99 -0.49"}}, "run_times": ["a search for a fragment's poses with the learned potential PET-MAD (77 atoms): 774 s on 16 vCPUs (AMD EPYC).", "a search for a step's saddles with the learned potential PET-MAD (77 atoms): 590 s on 16 vCPUs (AMD EPYC).", "rev-vdW-DF2 search for a saddle and its ends in our DFT code, with the learned potential PET-MAD choosing the steps, 2 runs (77 atoms): 399 to 807 s each on 16 vCPUs (AMD EPYC, Intel Xeon).", "rev-vdW-DF2 relaxation of a slab in our DFT code (72 atoms): 31 s on 16 vCPUs (AMD EPYC).", "rev-vdW-DF2 single point on a slab in our DFT code, with a search for lower electronic states, 3 runs (72 to 77 atoms): 15 to 458 s each on 16 vCPUs (AMD EPYC).", "r²SCAN+rVV10 single point on a slab in our DFT code, with a search for lower electronic states, 2 runs (72 to 77 atoms): 108 to 431 s each on 16 vCPUs (AMD EPYC).", "optB88-vdW single point on a slab in our DFT code, with a search for lower electronic states, 2 runs (72 to 77 atoms): 43 to 71 s each on 16 vCPUs (AMD EPYC).", "RPBE single point on a slab in our DFT code, with a search for lower electronic states, 2 runs (72 to 77 atoms): 35 to 63 s each on 16 vCPUs (AMD EPYC).", "searches for saddles and their ends with a learned potential, and not DFT (77 atoms): 23 s on one shared H100.", "rev-vdW-DF2 force constants of an adsorbate by finite differences in our DFT code (77 atoms): 737 s on 16 vCPUs (AMD EPYC)."]}